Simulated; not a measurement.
{"formula": "SrP2O6", "space_group": "P2_1/c", "property": "spin–orbit splittings at the band edges", "method": {"name": "r²SCAN with spin–orbit coupling", "program": "dft", "known_error": "In our tests on 11 semiconductors with no atom heavier than tellurium, r²SCAN's split-off energies were typically 5% under the measured ones (in Carrier and Wei, arXiv:cond-mat/0403409), while its gaps are usually too narrow, and its spin splittings have had only one test against measurement (Sakano et al., arXiv:1205.3005)."}, "notes": ["The bands, and so the gap, were made self-consistent with spin–orbit coupling, with no atom moved.", "The crystal has an inversion, which with time reversal keeps every level twofold, so no band's spins are split.", "Coordinates of k are in the reciprocal axes of the conventional cell.", "The remaining notes are on the crystal's structure and ground state.", "The gap in r²SCAN is typically 20 to 30% too narrow, by our tests."], "structure": {"cell": {"a": 7.207, "b": 7.958, "c": 17.441, "beta": 90.61}, "sites": [["Sr", "4e", 0.017, 0.159, 0.3259], ["Sr", "4e", 0.482, 0.6155, 0.1035], ["P", "4e", 0.1381, 0.1965, 0.54], ["P", "4e", 0.2287, 0.0154, 0.1427], ["P", "4e", 0.2584, 0.711, 0.9101], ["P", "4e", 0.3715, 0.5139, 0.3065], ["O", "4e", 0.0685, 0.0573, 0.1921], ["O", "4e", 0.077, 0.7437, 0.9587], ["O", "4e", 0.1759, 0.0546, 0.5939], ["O", "4e", 0.1894, 0.1782, 0.4579], ["O", "4e", 0.229, 0.5928, 0.8444], ["O", "4e", 0.2367, 0.1348, 0.0693], ["O", "4e", 0.2406, 0.6611, 0.6141], ["O", "4e", 0.2938, 0.6017, 0.3819], ["O", "4e", 0.3025, 0.5933, 0.2346], ["O", "4e", 0.3407, 0.1698, 0.818], ["O", "4e", 0.4119, 0.6613, 0.9638], ["O", "4e", 0.4129, 0.0638, 0.189]], "relaxed_in": "r²SCAN", "starting_structure": "a measured one from the Crystallography Open Database"}, "values": {"r²SCAN_gap_without_the_coupling_eV": 6.35, "r²SCAN_gap_with_the_coupling_eV": 6.35, "valence_top_at": "near k = (0, 0.33, 0)", "conduction_bottom_at": "Γ", "valence_spin_splitting_meV": 0, "valence_spin_splitting_coefficient_α_eV_Å": 0, "conduction_spin_splitting_meV": 0, "conduction_spin_splitting_coefficient_α_eV_Å": 0}, "measured": ["Measured on Sr(PO3)2 (amorphous): optical gap 6.8 eV (VUV transmission edge).", "Measured on Sr(PO3)2 (amorphous): optical gap 6.8 eV (metaphosphate glass, thin sample, edge at 180 nm, VUV transmission edge)."], "ground_state": {"method": "r²SCAN", "program": "dft", "energy_above_hull_meV_per_atom": 0, "magnetic_order": "none"}, "notes_on_the_results": {"notes": ["Without the coupling, neither edge is a threefold level that lies clear of the other bands, so no split-off energy is given."]}, "run_times": {"this_property": ["r²SCAN+SOC single point with band energies (72 atoms, 12 k-points, with a search for the band edges over many further k-points): 92 s on 16 vCPUs (AMD EPYC)."]}}